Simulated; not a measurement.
{"formula": "BaCu2Ga2", "space_group": "I4/mmm", "property": "orbital make-up of the electronic states", "method": {"name": "r²SCAN, with Löwdin's projections of the states", "program": "our DFT code", "known_error": "In our tests on 61 crystals, our DFT code and VASP agreed within 0.05 eV on a centre and 1 point on a share nine times in ten, but another choice of orbitals often changes a share by 10 to 60% of itself, and typically moves a centre by 0.1 eV, or by 0.3 for an early metal's d and 0.7 for a metal's p."}, "notes": ["Our DFT code projects the states on free atoms' orbitals, made orthogonal by Löwdin's method, and our own script averages over energy, so counts and shares are approximate.", "A shell's centre is the mean energy of the middle 80% of its filled states, over all its element's atoms, and its marks are the means around their 10% and 90% points. Its count includes its share of the bonds, so a formally empty shell has one too.", "Energies are from the Fermi level, and states are counted down to −12 eV, or −17 for Ba 5p, Ga 4s and Ga 4p. A shell may have gaps between its marks, so its centre is a mean and needn't be a level. Weight in a distant band can pull a mark far out, and the centre too.", "Densities of states are of both spins, and are converged to about 5%, except beside narrow peaks and in dips. Those at the Fermi level are averaged over about 0.1 eV, so beside a steep edge they take in its tail.", "The rest of the states lies in shells that aren't named, such as most elements' outer s, or in no orbital, as between the atoms. Most metals' empty p shells aren't projected on, so their neighbours' counts and shares take in part of that weight.", "The empty d shell of Ba is projected on for the shares, and not for the counts.", "The d shell of Ba is wide enough to take in part of the neighbours' states, so its weight at the Fermi level can be too high.", "These states are calculated without spin–orbit coupling, which would split Ba 5p."], "caution": "The crystal's structure or ground state is in some doubt; see the notes after the results.", "structure": {"cell": {"a": 4.386, "c": 11.221}, "sites": [["Ba", "2a", 0, 0, 0], ["Cu", "4d", 0, 0.5, 0.25], ["Ga", "4e", 0, 0, 0.3422]], "relaxed_in": "r²SCAN", "starting_structure": "a calculated one from the Open Quantum Materials Database"}, "values": {"filled_shells": {"Ba 5p": {"electrons_per_atom": 6.0, "centre_eV": -13.7, "lower_mark_eV": -13.9, "upper_mark_eV": -13.1}, "Cu 3d": {"electrons_per_atom": 9.7, "centre_eV": -3.33, "lower_mark_eV": -3.9, "upper_mark_eV": -2.6}, "Ga 4s": {"electrons_per_atom": 1.5, "centre_eV": -6.16, "lower_mark_eV": -8.2, "upper_mark_eV": -1.7}, "Ga 4p": {"electrons_per_atom": 2.7, "centre_eV": -2.28, "lower_mark_eV": -6.1, "upper_mark_eV": -0.4}}, "states_at_the_fermi_level_per_eV_per_atom": 0.41, "mean_states_per_eV_per_atom_in_ranges_from_the_fermi_level": {"−1.5 to 0 eV": 0.45, "−0.3 to 0 eV": 0.35, "0 to 0.3 eV": 0.56, "0 to 1.5 eV": 0.44}, "shares_at_the_fermi_level_percent": {"Ga 4p": 54, "Ba 5d": 23, "Cu 3d": 10, "Ga 4s": 5, "the rest": 8}, "states_at_the_fermi_level_per_eV_per_atom_of_its_element": {"Ba 5d": 0.47, "Cu 3d": 0.1, "Ga 4s": 0.053, "Ga 4p": 0.56}}, "ground_state": {"method": "r²SCAN", "program": "our DFT code", "energy_above_hull_meV_per_atom": 76, "magnetic_order": "none"}, "notes_on_the_results": {"notes": ["Within 1.5 eV of the Fermi level the density of states, per eV and atom and averaged over about 0.1 eV, is highest (0.63) at +0.25 eV. It stays above half of that from −2.33 to +1.13 eV, which reaches beyond those 1.5 eV. Within 1.5 eV of the Fermi level it is lowest (0.24) at the upper end of that range.", "The remaining notes are on the crystal's structure and ground state.", "Another structure of this formula, one from Alexandria in space group C2/c, lies 39 meV per atom below the crystal."]}, "run_times": {"this_property": ["Our DFT code, r²SCAN single point with density of states, 2 runs (5 atoms, 9×9×9 k-mesh, 16×16×16 k-mesh for the density of states): 47 to 49 s each on 4 vCPUs (Intel Xeon).", "Of these, the runs added for the analysis of the shells (methods run: r²SCAN) used 3.3 vCPU-minutes.", "Of these, the runs added for the analysis of the Fermi level (methods run: r²SCAN) used 3.1 vCPU-minutes.", "A calculation may also rest on runs that weren't added for it."]}}